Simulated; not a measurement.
{"formula": "AuSb2", "space_group": "Cmcm", "property": "orbital make-up of the electronic states", "method": {"name": "r²SCAN+rVV10, with Löwdin's projections of the states", "program": "our DFT code", "known_error": "In our tests on 61 crystals, our DFT code and VASP agreed within 0.05 eV on a centre and 1 point on a share nine times in ten, but another choice of orbitals often changes a share by 10 to 60% of itself, and typically moves a centre by 0.1 eV, or by 0.3 for an early metal's d and 0.7 for a metal's p."}, "notes": ["Our DFT code projects the states on free atoms' orbitals, made orthogonal by Löwdin's method, and our own script averages over energy, so counts and shares are approximate.", "A shell's centre is the mean energy of the middle 80% of its filled states, over all its element's atoms, and its marks are the means around their 10% and 90% points. Its count includes its share of the bonds, so a formally empty shell has one too.", "Energies are from the Fermi level, and states are counted down to −12 eV, or −17 for Sb 5s and Sb 5p. A shell may have gaps between its marks, so its centre is a mean and needn't be a level. Weight in a distant band can pull a mark far out, and the centre too.", "Densities of states are of both spins, and are converged to about 5%, except beside narrow peaks and in dips. Those at the Fermi level are averaged over about 0.1 eV, so beside a steep edge they take in its tail.", "The rest of the states lies in shells that aren't named, such as most elements' outer s, or in no orbital, as between the atoms. Most metals' empty p shells aren't projected on, so their neighbours' counts and shares take in part of that weight.", "These states are calculated without spin–orbit coupling, which would split Au 5d and Sb 5p."], "caution": "The crystal's structure or ground state is in some doubt; see the notes after the results.", "structure": {"cell": {"a": 4.106, "b": 12.387, "c": 5.813}, "sites": [["Au", "4c", 0, 0.1686, 0.25], ["Sb", "4c", 0, 0.5219, 0.25], ["Sb", "4c", 0, 0.8189, 0.25]], "relaxed_in": "r²SCAN+rVV10", "starting_structure": "a calculated one from the Alexandria database"}, "values": {"filled_shells": {"Au 5d": {"electrons_per_atom": 9.6, "centre_eV": -5.17, "lower_mark_eV": -6.3, "upper_mark_eV": -3.8}, "Sb 5s": {"electrons_per_atom": 1.8, "centre_eV": -9.22, "lower_mark_eV": -11.6, "upper_mark_eV": -3.3}, "Sb 5p": {"electrons_per_atom": 3.3, "centre_eV": -3.28, "lower_mark_eV": -7.3, "upper_mark_eV": -0.6}}, "states_at_the_fermi_level_per_eV_per_atom": 0.42, "mean_states_per_eV_per_atom_in_ranges_from_the_fermi_level": {"−1.5 to 0 eV": 0.49, "−0.3 to 0 eV": 0.49, "0 to 0.3 eV": 0.4, "0 to 1.5 eV": 0.44}, "shares_at_the_fermi_level_percent": {"Sb 5p": 79, "Au 5d": 6, "Sb 5s": 6, "the rest": 9}, "states_at_the_fermi_level_per_eV_per_atom_of_its_element": {"Au 5d": 0.082, "Sb 5s": 0.039, "Sb 5p": 0.5}}, "ground_state": {"method": "r²SCAN+rVV10", "program": "our DFT code", "energy_above_hull_meV_per_atom": 42, "magnetic_order": "none"}, "notes_on_the_results": {"notes": ["Within 1.5 eV of the Fermi level the density of states, per eV and atom and averaged over about 0.1 eV, is highest (0.52) at the lower end of that range. Within 1.5 eV of the Fermi level it is lowest (0.36) at the upper end of that range.", "The remaining notes are on the crystal's structure and ground state.", "The crystal lies 42 meV per atom above another structure of this formula, a measured one (COD 9016730) in space group Pa-3."]}, "run_times": {"this_property": ["Our DFT code, r²SCAN+rVV10 single point with density of states (6 atoms, 486 k-points, 3,468-point k-mesh for the density of states): 45 s on 16 vCPUs (Intel Xeon)."]}}